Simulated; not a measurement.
{"formula": "Ni2PdO4", "space_group": "Cmmm", "property": "lattice thermal conductivity", "of": {"temperature_K": 600}, "method": {"name": "the phonons' Boltzmann equation with three-phonon, four-phonon and isotope scattering but none by spins, and wave-like tunnelling between branches, on forces from r²SCAN+U", "program": "The DFT code, phono3py 4.13 and FourPhonon 1.3, with our own scripts for the force constants", "known_error": "In our test of r²SCAN near 300 K on 7 crystals with such strongly damped phonons, it was typically a factor of 1.4 from the measured value, and mostly too low. None of those was a metal or a magnet, or held hydrogen."}, "notes": ["Ni and Pd are ordered here on sites with like surroundings, over which a real sample may mix them at random. The conductivity is the ordered model's. Scattering by disorder is left out, so the disordered alloy's may be several times lower, above all where it mixes unlike masses.", "The conductivity is a mean over directions, for the perfect lattice as it is at 0 K, whether or not that survives to this temperature.", "The force constants were fitted to the forces in 148 randomly displaced supercells, with Born charges found by perturbation theory with PBEsol+U, on the crystal as relaxed in that, with a U of 6.2 eV on Ni.", "The forces are those of the antiferromagnetic state that was calculated, at 0 K. Heat that the spins carry is left out, and so is their scattering of phonons. That scattering would lower the lattice's part, above all where the spins are disordered. In our test at 300 K, MnF₂, MnO and MnTe, and NiO and Fe₂O₃ with a U, came out at 0.7 to 1.4 times their measured conductivities, but Cr₂O₃ at 3.4 times.", "The strongest bonds set the cubic forces' share, which says little of a loosely held atom.", "The carriers' medians are weighted by the heat that each mode carries, and that of the free path needn't be the product of the other two. These medians follow whichever modes still carry the heat, so more scattering can raise them.", "The carriers' speed along a direction is only its part that way, and the figures that name no direction are of the mean.", "Branches are counted from the lowest at each wavevector.", "The phonons' mesh has 1,530 wavevectors, and a listed mode's share of the heat is that of all its equivalent wavevectors together. The modes nearest Γ also stand for the longer waves that the mesh misses, so their shares, and those of the lowest frequencies, depend on the mesh.", "Tunnelling between branches is in the conductivity, and is left out of the shares of the heat and of the medians.", "An element's sites are numbered in the order in which the structure lists them.", "The heat capacity and the diffusivity too are the vibrations' alone.", "Wavevectors q are in the reciprocal axes of the conventional cell.", "The remaining notes are on the crystal's structure and ground state.", "In our tests on oxides of divalent Mn or Ni, the gap in r²SCAN with a U was mostly too narrow, by up to 1.8 eV.", "r²SCAN+U can choose the wrong magnetic order, or give one to a crystal that really has none."], "caution": "Some of these results are doubtful; see the notes after them.", "structure": {"cell": {"a": 5.885, "b": 8.462, "c": 2.998}, "sites": [["Ni", "4e", 0.25, 0.25, 0], ["Pd", "2c", 0.5, 0, 0.5], ["O", "4g", 0.2756, 0, 0], ["O", "4j", 0, 0.2643, 0.5]], "relaxed_in": "r²SCAN+U (U = 2.4 eV on Ni)", "starting_structure": "a calculated one from the Alexandria database"}, "values": {"conductivity_W_per_m_K": 8.0, "conductivity_by_axis_W_per_m_K": {"a": 5.6, "b": 5.3, "c": 13}, "isotopically_pure_conductivity_W_per_m_K": 8.1, "conductivity_in_100_nm_grains_W_per_m_K": 5.6, "conductivity_by_axis_within_one_100_nm_grain_W_per_m_K": {"a": 3.4, "b": 3.6, "c": 9.9}, "frequency_below_which_heat_is_carried_in_100_nm_grains_cm-1": {"50%": 123, "90%": 413}, "percent_of_heat_by_the_lowest_three_branches_in_100_nm_grains": 66, "lattice_thermal_diffusivity_mm2_per_s": 2.2, "isochoric_heat_capacity_MJ_per_m3_K": 3.61, "heat_carriers": {"median_free_path_nm": 18, "median_speed_km_per_s": 3.3, "median_lifetime_ps": 4.7, "percent_of_heat_capacity_that_carries_half_the_heat": 1.2}, "heat_carriers_along_the_best_direction": {"median_speed_km_per_s": 2.8, "median_lifetime_ps": 3.1, "percent_of_heat_capacity_that_carries_half_the_heat": 1.5}, "heat_carriers_along_the_worst_direction": {"median_speed_km_per_s": 2.8, "median_lifetime_ps": 7.4, "percent_of_heat_capacity_that_carries_half_the_heat": 0.23}, "frequency_below_which_heat_is_carried_cm-1": {"50%": 90, "90%": 276}, "percent_of_heat_by_frequency_cm-1": {"0 to 100": 54, "100 to 200": 28, "200 to 300": 8, "300 to 400": 2, "400 to 500": 1, "500 to 600": 5, "over 600": 1}, "percent_of_heat_by_branch": {"1": 23, "2": 28, "3": 24, "4": 5, "5": 2, "6": 3, "7 to 21": 14}, "modes_that_carry_the_most_heat": [{"branch": 2, "at": "q = (0, 0, 1/17)", "equivalent_wavevectors": 2, "frequency_cm-1": 23, "speed_km_per_s": 3.4, "lifetime_ps": 200, "percent_of_heat": 3.8}, {"branch": 3, "at": "q = (0, 0, 1/17)", "equivalent_wavevectors": 2, "frequency_cm-1": 46, "speed_km_per_s": 7.0, "lifetime_ps": 38, "percent_of_heat": 3.1}, {"branch": 3, "at": "q = (1/9, 0, 0)", "equivalent_wavevectors": 2, "frequency_cm-1": 34, "speed_km_per_s": 5.3, "lifetime_ps": 70, "percent_of_heat": 3.0}, {"branch": 2, "at": "q = (0, 1/5, 0)", "equivalent_wavevectors": 2, "frequency_cm-1": 27, "speed_km_per_s": 3.4, "lifetime_ps": 120, "percent_of_heat": 2.8}, {"branch": 1, "at": "q = (1/9, 0, 0)", "equivalent_wavevectors": 2, "frequency_cm-1": 20, "speed_km_per_s": 3.2, "lifetime_ps": 170, "percent_of_heat": 2.6}, {"branch": 1, "at": "q = (1/9, 0, 1/17)", "equivalent_wavevectors": 4, "frequency_cm-1": 30, "speed_km_per_s": 3.3, "lifetime_ps": 77, "percent_of_heat": 2.4}, {"branch": 2, "at": "q = (1/9, 0, 1/17)", "equivalent_wavevectors": 4, "frequency_cm-1": 32, "speed_km_per_s": 3.5, "lifetime_ps": 66, "percent_of_heat": 2.3}, {"branch": 1, "at": "q = (0, 1/5, 0)", "equivalent_wavevectors": 2, "frequency_cm-1": 25, "speed_km_per_s": 3.1, "lifetime_ps": 86, "percent_of_heat": 1.8}], "heat_capacity_weighted_anharmonic_linewidth_percent_of_frequency": 4.0, "cubic_forces_at_classical_thermal_displacements_percent_of_harmonic": 20, "four_phonon_percent_of_heat_carrying_phonons_scattering": 12, "tunnelling_percent_of_conductivity": 4}, "ground_state": {"method": "r²SCAN+U", "program": "dft", "energy_above_hull_meV_per_atom": 13, "magnetic_order": "antiferromagnetic"}, "notes_on_the_results": {"notes": ["The conductivity would be 15% higher without four-phonon scattering, and 1% lower in the relaxation-time approximation.", "Our own correction for the longest sound waves, which phono3py's mesh samples poorly, gives 12% of the conductivity.", "The grains' walls are taken to scatter every phonon. The conductivity in grains includes 0.36 W/(m K) of tunnelling, which was calculated again with the walls' scattering added to the modes' widths. The values by axis within one grain include tunnelling.", "Tunnelling isn't calculated again for the mean values without four-phonon scattering and with one isotope of each element, but is held at 0.35 W/(m K).", "By the fitted force constants, the lowest optical mode at Γ is 141 cm⁻¹, with 71% of its kinetic energy on Ni and 24% on Pd; and the lowest mode of the waves that double the cell, at q = (1/2, 1/2, 0), is 73 cm⁻¹, with 53% of its kinetic energy on Pd, 24% on Ni and 23% on O (13% on O1). A mode can be low because its atoms are heavy, so these shares needn't show which atom is held most loosely.", "At 600 K its phonons are strongly damped. Heat then also shifts their frequencies, which is left out, and can change the value by a third or more.", "A separate calculation of its harmonic spectrum, by frozen waves, found no imaginary mode at its own wavevectors."]}, "run_times": {"this_property": ["Drawing of randomly displaced supercells: 1 s on 4 vCPUs (AMD EPYC).", "r²SCAN+U single point, 118 runs (spin-polarised): from 8 s (28 atoms, 18 k-points) to 32 s (35 atoms, 36 k-points) on 16 vCPUs (AMD EPYC), summing to 30 min.", "r²SCAN+U single point, 34 runs (21 atoms, spin-polarised): from 12 s (18 k-points) to 31 s (3×3×3 k-mesh) on 4 vCPUs (AMD EPYC), summing to 12 min.", "PBEsol+U single point, 2 runs (7 atoms, spin-polarised): 7 s (120 k-points) and 15 s (540 k-points) on 4 vCPUs (AMD EPYC).", "PBEsol+U relaxation (7 atoms, 120 k-points, spin-polarised, 6 steps): 15 s on 4 vCPUs (Intel Xeon).", "PBEsol+U single point with band energies (7 atoms, 540 k-points, bands at 228 k-points, spin-polarised): 12 s on 16 vCPUs (AMD EPYC).", "PBEsol+U single point with band energies (7 atoms, 540 k-points, bands at 15 k-points, spin-polarised): 16 s on 4 vCPUs (AMD EPYC).", "PBEsol+U DFPT permittivity and Born charges with their ground state (7 atoms, 224 k-points, further k-points of its own for the field's response, spin-polarised): 33 s on 16 vCPUs (AMD EPYC).", "phono3py and FourPhonon, phonon Boltzmann transport with three-phonon scattering and randomly sampled four-phonon processes, after a fit of force constants to given forces (7 atoms, 1,530 three-phonon q-points): 3.4 min on 16 vCPUs (AMD EPYC).", "Together these used 10 vCPU-hours."]}}